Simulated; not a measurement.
{"material": "Hf(0001) on HfO₂(111) (baddeleyite structure)", "family": "metal films on oxides and halides", "design": {"metal": "Hf(0001)", "substrate": "HfO2(111)"}, "interface": "Hf(0001) on HfO₂(111) (baddeleyite structure)", "metal_structure": "hcp", "model": "A clean film on a clean face, at 0 K. It is strained to a common cell with at least six of its atoms to a layer, and never to a smaller one or a multiple of that, even where the two lattices match, so it usually meets the face at many different sites. The work of adhesion is the work to part them, or twice the metal's surface energy if that is less. The contact angle follows from it by the Young–Dupré equation.", "method": "r²SCAN+rVV10 with PAW at 450 eV, in the DFT code. The learned potential PET-MAD searched for the face's reconstruction and the film's placing, and DFT relaxed the lowest that it found, with the ceramic's lower half held and the film's outer layers rigid. There is no dipole correction. Each material's crystal and surface energy, and an insulator's band edges, were calculated once beforehand, and aren't among this design's timed runs.", "check_against_measurements": {"summary": "The work of adhesion was compared with published wetting, mostly read at second hand (Harding 1970, Ogino 1973, Li 1992, Gladkikh 2015, and others). Nearly all is of liquid drops, whose works were divided by 0.78, the median ratio of the liquids' measured tensions to the calculated surface energies. On 46 pairs, changes were 0.73 J/m² off, against 0.84 for predicting none, but changes of substrate alone were no better than predicting none, and Fe, Co and Ni on silica came out about 1 J/m² too low. So the least change is supported only for a change of metal. A single contact angle, fitted to all pairs, does better, at 0.60. Pairs that reacted in the laboratory were left out, though some are allowed here, such as Ti on MgO. The angle was not scored, and the height and the barrier are unchecked. Three pairs that were found later, on Y₂O₃ and BaTiO₃, were missed by 0.4 to 0.6 J/m², and leave those figures nearly as they are. Only 16 of the listed crystals were compared, so the rest are unchecked, as are films of Sb, Bi and compounds.", "properties": {"work of adhesion": {"bar": "missed, with an error in a change of 0.73 J/m² where at most 0.45 was allowed, and 73% of signs right where 80% were needed", "least_change_taken_as_resolved": "0.8 J/m²"}}, "failed": {"a work of adhesion's change between two substrates": "an error in a change of 0.68 J/m², against a bar of 0.45 and 0.60 for predicting no change"}}, "known_limit": "The work to part is the strained film's, while the metal's surface energy is the unstrained one. The contact angle, the cap on the work of adhesion and any interface energy therefore mix the two, and may be biased where the strain changes the film's area by over 5%, as it does in this cell. The size of that bias wasn't calculated.", "work_of_adhesion_J_per_m2": 2.29, "work_to_part_J_per_m2": 2.29, "work_to_part_before_sides_relax_J_per_m2": 3.46, "work_to_part_by_PET_MAD_J_per_m2": 1.81, "contact_angle_degrees": 87, "metal_surface_energy_J_per_m2": 2.17, "ceramic_surface_energy_mean_of_both_faces_J_per_m2": 1.7, "first_layer_above_highest_ceramic_atom_angstrom": 1.33, "first_layer_to_nearest_ceramic_atom": {"Hf–O": {"least_angstrom": 2.09, "mean_angstrom": 2.28}, "Hf–Hf": {"least_angstrom": 2.9, "mean_angstrom": 3.19}}, "area_angstrom2": 146.1, "film_principal_strains": [-0.0128, -0.0646], "angle_as_laid_between_film_shortest_in_plane_bond_and_face_shortest_repeat_degrees": 20.8, "k_mesh": [3, 2, 1], "electron_barrier_with_HSE06_edges_eV": 1.22, "ceramic_HSE06_gap_on_its_mesh_eV": 5.71, "barrier_range_over_the_middle_atoms_eV": 1.0, "barrier_definition": "The bulk's HSE06 conduction edge, lined up on the electrostatic potential at the slab's middle atoms, less the slab's r²SCAN+rVV10 Fermi level. The range is the span of those atoms' line-ups. That span is between single sites of a thin, relaxed slab, and isn't the mean's error. In 101 test designs the innermost atoms alone moved the mean by at most about 0.25 eV.", "bulk_HSE06_and_r2SCAN_edges_seconds_on_16_CPUs": 60, "structure_relaxed_by_PET_MAD": {"cell_angstrom": [[4.165, 6.702, 0.0], [-17.634, 6.702, 0.0], [0.0, 0.0, 28.278]], "elements": ["O", "O", "O", "O", "O", "O", "O", "O", "O", "O", "O", "O", "Hf", "Hf", "Hf", "Hf", "Hf", "Hf", "Hf", "Hf", "Hf", "Hf", "Hf", "Hf", "O", "O", "O", "O", "O", "O", "O", "O", "O", "O", "O", "O", "O", "O", "O", "O", "O", "O", "O", "O", "O", "O", "O", "O", "Hf", "Hf", "Hf", "Hf", "Hf", "Hf", "Hf", "Hf", "Hf", "Hf", "Hf", "Hf", "O", "O", "O", "O", "O", "O", "O", "O", "O", "O", "O", "O", "O", "O", "O", "O", "O", "O", "O", "O", "O", "O", "O", "O", "Hf", "Hf", "Hf", "Hf", "Hf", "Hf", "Hf", "Hf", "Hf", "Hf", "Hf", "Hf", "O", "O", "O", "O", "O", "O", "O", "O", "O", "O", "O", "O", "Hf", "Hf", "Hf", "Hf", "Hf", "Hf", "Hf", "Hf", "Hf", "Hf", "Hf", "Hf", "Hf", "Hf", "Hf", "Hf", "Hf", "Hf", "Hf", "Hf", "Hf", "Hf", "Hf", "Hf", "Hf", "Hf", "Hf", "Hf", "Hf", "Hf", "Hf", "Hf", "Hf", "Hf", "Hf", "Hf", "Hf", "Hf", "Hf", "Hf", "Hf", "Hf", "Hf", "Hf", "Hf", "Hf", "Hf", "Hf", "Hf", "Hf", "Hf", "Hf", "Hf", "Hf", "Hf", "Hf", "Hf", "Hf", "Hf", "Hf", "Hf", "Hf", "Hf", "Hf", "Hf", "Hf", "Hf", "Hf", "Hf", "Hf", "Hf", "Hf"], "positions_angstrom": [[-7.062, 10.242, 5.5], [-14.328, 10.242, 5.5], [-3.96, 3.54, 5.5], [-11.429, 9.566, 5.762], [-1.061, 2.864, 5.762], [-4.162, 9.566, 5.762], [-13.52, 5.406, 5.832], [1.013, 5.406, 5.832], [-6.254, 5.406, 5.832], [-12.822, 12.924, 6.024], [-2.454, 6.222, 6.024], [-9.721, 6.222, 6.024], [-11.572, 5.24, 6.432], [2.962, 5.24, 6.432], [-4.305, 5.24, 6.432], [-11.107, 11.533, 6.506], [-0.739, 4.831, 6.506], [-8.006, 4.831, 6.506], [-6.043, 9.004, 6.684], [-13.31, 9.004, 6.684], [-2.942, 2.302, 6.684], [-10.001, 8.27, 6.77], [0.366, 1.568, 6.77], [-2.735, 8.27, 6.77], [-4.638, 7.376, 7.08], [-11.905, 7.376, 7.08], [-1.537, 0.674, 7.08], [-7.951, 8.268, 7.152], [-15.217, 8.268, 7.152], [-0.684, 8.268, 7.152], [-9.922, 4.088, 7.614], [-13.024, 10.79, 7.614], [-2.656, 4.088, 7.614], [-10.074, 10.128, 7.744], [0.294, 3.426, 7.744], [-6.973, 3.426, 7.744], [-15.027, 5.786, 8.302], [-0.493, 5.786, 8.302], [-7.76, 5.786, 8.302], [-12.094, 5.121, 8.471], [2.439, 5.121, 8.471], [-4.828, 5.121, 8.471], [-9.937, 7.608, 8.705], [0.431, 0.906, 8.705], [-2.67, 7.608, 8.705], [-6.028, 8.54, 8.887], [-13.294, 8.54, 8.887], [-2.926, 1.838, 8.887], [-7.93, 7.572, 9.251], [-15.197, 7.572, 9.251], [-0.664, 7.572, 9.251], [-4.538, 7.081, 9.336], [-11.804, 7.081, 9.336], [2.729, 7.081, 9.336], [-9.787, 11.113, 9.484], [0.58, 4.411, 9.484], [-6.686, 4.411, 9.484], [-6.37, 10.615, 9.588], [-13.646, 10.605, 9.593], [-3.282, 3.911, 9.574], [-8.246, 9.65, 9.976], [-15.531, 9.654, 9.99], [-5.172, 2.954, 9.965], [-11.663, 10.65, 10.169], [-1.293, 3.98, 10.139], [-8.586, 4.068, 10.24], [-13.639, 6.378, 10.383], [0.899, 6.368, 10.383], [-6.385, 6.374, 10.321], [-10.866, 5.657, 10.666], [-13.942, 12.346, 10.626], [-3.518, 5.684, 10.537], [-4.093, 8.132, 11.058], [-11.357, 8.111, 11.123], [-0.912, 1.435, 11.052], [-8.538, 7.398, 11.337], [-15.775, 7.446, 11.401], [-1.174, 7.452, 11.389], [-6.282, 9.758, 11.601], [-13.599, 9.724, 11.643], [-3.225, 3.049, 11.584], [-9.641, 10.834, 11.789], [0.701, 4.173, 11.821], [-6.626, 4.095, 11.736], [-11.596, 9.86, 12.141], [-1.226, 3.19, 12.067], [-4.315, 9.787, 12.131], [-8.133, 9.369, 12.2], [-15.482, 9.394, 12.229], [-5.107, 2.691, 12.177], [-3.148, 6.676, 12.28], [-10.383, 6.749, 12.298], [4.15, 6.69, 12.295], [-14.332, 6.143, 12.4], [0.266, 6.209, 12.449], [-7.033, 6.13, 12.305], [-11.96, 11.878, 12.619], [-1.706, 5.224, 12.635], [-8.874, 5.398, 13.188], [-12.132, 6.622, 13.521], [2.233, 6.648, 13.092], [-5.09, 6.182, 12.777], [-9.84, 8.614, 13.395], [0.158, 1.984, 13.388], [-2.745, 8.59, 13.158], [-7.153, 7.87, 13.493], [-14.69, 7.918, 13.707], [-0.008, 8.068, 13.743], [-0.195, 6.684, 15.489], [-2.287, 4.815, 14.748], [-4.689, 3.02, 15.306], [-3.207, 7.958, 15.182], [-5.131, 5.83, 14.809], [-7.819, 4.242, 15.105], [-6.129, 8.949, 15.085], [-8.512, 7.117, 15.003], [-10.913, 5.144, 14.905], [-9.218, 10.247, 15.116], [-11.376, 8.3, 15.052], [-13.667, 6.447, 15.252], [-12.045, 11.48, 14.828], [-14.127, 9.477, 15.148], [-16.526, 7.567, 15.148], [-14.986, 12.283, 14.968], [-17.207, 10.422, 15.108], [-1.98, 1.776, 14.763], [-3.666, 1.781, 17.728], [-1.978, 6.647, 17.741], [-4.261, 4.819, 17.65], [-6.642, 2.93, 17.64], [-4.909, 7.783, 17.676], [-7.203, 5.935, 17.531], [-9.575, 4.038, 17.528], [-7.884, 8.866, 17.515], [-10.202, 6.985, 17.515], [-12.485, 5.113, 17.634], [-10.798, 10.015, 17.606], [-13.096, 8.126, 17.672], [-15.446, 6.248, 17.692], [-13.647, 11.162, 17.635], [-16.002, 9.223, 17.619], [-18.442, 7.399, 17.495], [-16.57, 12.128, 17.76], [-1.368, 3.656, 17.523], [-0.157, 6.778, 20.264], [-2.526, 4.916, 20.264], [-4.894, 3.054, 20.264], [-3.096, 7.895, 20.264], [-5.465, 6.033, 20.264], [-7.833, 4.172, 20.264], [-6.036, 9.012, 20.264], [-8.404, 7.15, 20.264], [-10.772, 5.288, 20.264], [-8.975, 10.129, 20.264], [-11.343, 8.267, 20.264], [-13.711, 6.405, 20.264], [-11.914, 11.246, 20.264], [-14.282, 9.384, 20.264], [-16.65, 7.522, 20.264], [-14.853, 12.363, 20.264], [-17.221, 10.501, 20.264], [-1.955, 1.938, 20.264], [-3.724, 1.689, 22.778], [-1.927, 6.53, 22.778], [-4.295, 4.668, 22.778], [-6.663, 2.806, 22.778], [-4.866, 7.646, 22.778], [-7.234, 5.785, 22.778], [-9.602, 3.923, 22.778], [-7.805, 8.764, 22.778], [-10.173, 6.902, 22.778], [-12.541, 5.04, 22.778], [-10.744, 9.88, 22.778], [-13.112, 8.019, 22.778], [-15.48, 6.157, 22.778], [-13.683, 10.998, 22.778], [-16.051, 9.136, 22.778], [-18.419, 7.274, 22.778], [-16.622, 12.114, 22.778], [-1.356, 3.551, 22.778]]}, "structure_relaxed_by_DFT": {"cell_angstrom": [[4.165, 6.702, 0.0], [-17.634, 6.702, 0.0], [0.0, 0.0, 28.278]], "elements": ["O", "O", "O", "O", "O", "O", "O", "O", "O", "O", "O", "O", "Hf", "Hf", "Hf", "Hf", "Hf", "Hf", "Hf", "Hf", "Hf", "Hf", "Hf", "Hf", "O", "O", "O", "O", "O", "O", "O", "O", "O", "O", "O", "O", "O", "O", "O", "O", "O", "O", "O", "O", "O", "O", "O", "O", "Hf", "Hf", "Hf", "Hf", "Hf", "Hf", "Hf", "Hf", "Hf", "Hf", "Hf", "Hf", "O", "O", "O", "O", "O", "O", "O", "O", "O", "O", "O", "O", "O", "O", "O", "O", "O", "O", "O", "O", "O", "O", "O", "O", "Hf", "Hf", "Hf", "Hf", "Hf", "Hf", "Hf", "Hf", "Hf", "Hf", "Hf", "Hf", "O", "O", "O", "O", "O", "O", "O", "O", "O", "O", "O", "O", "Hf", "Hf", "Hf", "Hf", "Hf", "Hf", "Hf", "Hf", "Hf", "Hf", "Hf", "Hf", "Hf", "Hf", "Hf", "Hf", "Hf", "Hf", "Hf", "Hf", "Hf", "Hf", "Hf", "Hf", "Hf", "Hf", "Hf", "Hf", "Hf", "Hf", "Hf", "Hf", "Hf", "Hf", "Hf", "Hf", "Hf", "Hf", "Hf", "Hf", "Hf", "Hf", "Hf", "Hf", "Hf", "Hf", "Hf", "Hf", "Hf", "Hf", "Hf", "Hf", "Hf", "Hf", "Hf", "Hf", "Hf", "Hf", "Hf", "Hf", "Hf", "Hf", "Hf", "Hf", "Hf", "Hf", "Hf", "Hf", "Hf", "Hf", "Hf", "Hf"], "positions_angstrom": [[-7.062, 10.242, 5.5], [-14.328, 10.242, 5.5], [-3.96, 3.54, 5.5], [-11.429, 9.566, 5.762], [-1.061, 2.864, 5.762], [-4.162, 9.566, 5.762], [-13.52, 5.406, 5.832], [1.013, 5.406, 5.832], [-6.254, 5.406, 5.832], [-12.822, 12.924, 6.024], [-2.454, 6.222, 6.024], [-9.721, 6.222, 6.024], [-11.572, 5.24, 6.432], [2.962, 5.24, 6.432], [-4.305, 5.24, 6.432], [-11.107, 11.533, 6.506], [-0.739, 4.831, 6.506], [-8.006, 4.831, 6.506], [-6.043, 9.004, 6.684], [-13.31, 9.004, 6.684], [-2.942, 2.302, 6.684], [-10.001, 8.27, 6.77], [0.366, 1.568, 6.77], [-2.735, 8.27, 6.77], [-4.638, 7.376, 7.08], [-11.905, 7.376, 7.08], [-1.537, 0.674, 7.08], [-7.951, 8.268, 7.152], [-15.217, 8.268, 7.152], [-0.684, 8.268, 7.152], [-9.922, 4.088, 7.614], [-13.024, 10.79, 7.614], [-2.656, 4.088, 7.614], [-10.074, 10.128, 7.744], [0.294, 3.426, 7.744], [-6.973, 3.426, 7.744], [-15.027, 5.786, 8.302], [-0.493, 5.786, 8.302], [-7.76, 5.786, 8.302], [-12.094, 5.121, 8.471], [2.439, 5.121, 8.471], [-4.828, 5.121, 8.471], [-9.937, 7.608, 8.705], [0.431, 0.906, 8.705], [-2.67, 7.608, 8.705], [-6.028, 8.54, 8.887], [-13.294, 8.54, 8.887], [-2.926, 1.838, 8.887], [-7.93, 7.572, 9.251], [-15.197, 7.572, 9.251], [-0.664, 7.572, 9.251], [-4.538, 7.081, 9.336], [-11.804, 7.081, 9.336], [2.729, 7.081, 9.336], [-9.787, 11.113, 9.484], [0.58, 4.411, 9.484], [-6.686, 4.411, 9.484], [-6.366, 10.627, 9.609], [-13.64, 10.6, 9.614], [-3.262, 3.903, 9.594], [-8.254, 9.641, 9.946], [-15.549, 9.648, 9.954], [-5.176, 2.948, 9.927], [-11.658, 10.661, 10.125], [-1.287, 3.983, 10.131], [-8.595, 4.107, 10.225], [-13.628, 6.381, 10.354], [0.9, 6.37, 10.346], [-6.394, 6.379, 10.302], [-10.897, 5.646, 10.666], [-13.959, 12.331, 10.608], [-3.553, 5.659, 10.536], [-4.091, 8.141, 11.02], [-11.33, 8.126, 11.078], [-0.908, 1.43, 11.014], [-8.554, 7.382, 11.304], [-15.755, 7.429, 11.35], [-1.169, 7.431, 11.357], [-6.292, 9.755, 11.587], [-13.595, 9.686, 11.581], [-3.215, 2.97, 11.53], [-9.644, 10.83, 11.735], [0.69, 4.171, 11.786], [-6.629, 4.09, 11.683], [-11.598, 9.858, 12.132], [-1.237, 3.145, 12.096], [-4.311, 9.779, 12.126], [-8.149, 9.351, 12.163], [-15.495, 9.382, 12.22], [-5.104, 2.681, 12.166], [-3.148, 6.661, 12.274], [-10.4, 6.766, 12.316], [4.153, 6.694, 12.278], [-14.319, 6.145, 12.39], [0.25, 6.186, 12.427], [-7.038, 6.123, 12.31], [-11.969, 11.87, 12.568], [-1.721, 5.176, 12.595], [-8.889, 5.441, 13.215], [-12.211, 6.616, 13.444], [2.221, 6.604, 13.017], [-5.109, 6.275, 12.743], [-9.858, 8.621, 13.375], [0.269, 1.97, 13.279], [-2.749, 8.588, 13.106], [-7.163, 7.906, 13.437], [-14.718, 7.932, 13.674], [-0.044, 8.079, 13.7], [-0.279, 6.751, 15.41], [-2.355, 4.872, 14.702], [-4.808, 3.082, 15.225], [-3.232, 8.017, 15.1], [-5.193, 5.937, 14.802], [-7.869, 4.312, 15.047], [-6.138, 9.004, 15.043], [-8.543, 7.192, 14.946], [-10.968, 5.23, 14.937], [-9.194, 10.242, 15.111], [-11.436, 8.349, 15.016], [-13.736, 6.486, 15.214], [-12.065, 11.482, 14.774], [-14.192, 9.507, 15.111], [-16.578, 7.589, 15.102], [-15.024, 12.365, 14.911], [-17.261, 10.433, 15.091], [-2.172, 1.905, 14.932], [-3.706, 1.87, 17.658], [-2.06, 6.734, 17.667], [-4.308, 4.891, 17.571], [-6.687, 2.999, 17.546], [-4.937, 7.849, 17.607], [-7.226, 5.999, 17.499], [-9.609, 4.134, 17.447], [-7.877, 8.929, 17.483], [-10.239, 7.075, 17.46], [-12.545, 5.198, 17.586], [-10.881, 10.092, 17.52], [-13.14, 8.193, 17.626], [-15.486, 6.285, 17.639], [-13.694, 11.241, 17.545], [-16.014, 9.27, 17.564], [-18.488, 7.496, 17.433], [-16.582, 12.206, 17.638], [-1.412, 3.749, 17.495], [-0.204, 6.796, 20.22], [-2.572, 4.934, 20.22], [-4.94, 3.072, 20.22], [-3.143, 7.913, 20.22], [-5.511, 6.051, 20.22], [-7.879, 4.19, 20.22], [-6.082, 9.03, 20.22], [-8.45, 7.168, 20.22], [-10.818, 5.306, 20.22], [-9.021, 10.147, 20.22], [-11.389, 8.285, 20.22], [-13.757, 6.423, 20.22], [-11.96, 11.264, 20.22], [-14.328, 9.402, 20.22], [-16.696, 7.54, 20.22], [-14.899, 12.381, 20.22], [-17.267, 10.519, 20.22], [-2.001, 1.956, 20.22], [-3.77, 1.707, 22.733], [-1.973, 6.548, 22.733], [-4.341, 4.686, 22.733], [-6.709, 2.824, 22.733], [-4.912, 7.664, 22.733], [-7.28, 5.803, 22.733], [-9.648, 3.941, 22.733], [-7.851, 8.782, 22.733], [-10.219, 6.92, 22.733], [-12.587, 5.058, 22.733], [-10.79, 9.898, 22.733], [-13.158, 8.037, 22.733], [-15.526, 6.175, 22.733], [-13.729, 11.016, 22.733], [-16.097, 9.154, 22.733], [-18.465, 7.292, 22.733], [-16.668, 12.132, 22.733], [-1.402, 3.569, 22.733]]}, "notes_on_the_results": {"warnings": ["The ceramic's highest atom, from which the height is taken, is one O that stands 0.37 Å higher than the top of the bare face. It needn't have risen alone."]}, "run_times": ["search of a film's placings with PET-MAD (180 atoms): 211 s on 16 vCPUs (AMD EPYC).", "r²SCAN+rVV10 relaxation of a slab, 5 runs (72 to 180 atoms): 90 to 1,965 s each on 16 vCPUs (AMD EPYC).", "r²SCAN+rVV10 levels of a slab (180 atoms): 309 s on 16 vCPUs (AMD EPYC)."]}